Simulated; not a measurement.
{"formula": "Y2MgCoO6", "space_group": "R-3", "property": "band gap and magnetic moments under pressure", "method": {"name": "r²SCAN+U (U = 2.3 eV on Co), from cells of slightly less and more volume with the shape and atoms relaxed, at 0 K", "program": "dft", "known_error": "In our tests of r²SCAN on nine mostly stiff crystals without moments, the gap's dE/d ln V was on average 1.0 eV from the measured one and its dE/dP 7 meV per GPa, though a soft crystal's error per GPa can be many times that, and those tests say nothing of a magnet's slopes."}, "notes": ["The remaining notes are on the crystal's structure and ground state.", "In our tests on oxides, the gap in r²SCAN with a U missed measured ones by 0.5 eV on average, and was about as often too wide as too narrow.", "r²SCAN+U can choose the wrong magnetic order, or give one to a crystal that really has none."], "caution": "Some of these results are doubtful; see the notes after them.", "values": {"gap_slope_with_pressure_meV_per_GPa": -9.2, "gap_slope_with_log_volume_eV": 1.48, "least_direct_gap_slope_with_log_volume_eV": 1.48, "log_moment_slope_with_log_volume": 1.09, "hydrostatic_bulk_modulus_GPa": 162}, "structure": {"cell": {"a": 5.401, "c": 12.645}, "sites": [["Y", "6c", 0, 0, 0.2568], ["Mg", "3a", 0, 0, 0], ["Co", "3b", 0, 0, 0.5], ["O", "18f", 0.02, 0.4229, 0.2499]], "relaxed_in": "r²SCAN+U (U = 2.3 eV on Co)", "starting_structure": "a calculated one from the Alexandria database"}, "ground_state": {"method": "r²SCAN+U", "program": "dft", "energy_above_hull_meV_per_atom": 59, "band_gap_eV": 1.74, "magnetic_order": "antiferromagnetic"}, "notes_on_the_results": {"notes": ["With 2% less and more volume (steps of 0.02 in ln V), and the shape and atoms relaxed, in the same magnetic order, the pressure changes by +3.43 and −3.04 GPa, which is a bulk modulus of 162 GPa. Each 1% of volume changes a by 0.30% and c by 0.40%.", "The r²SCAN+U gap changes by −29 meV when squeezed and by +30 meV when stretched, so dE/d ln V is 1.48 eV and dE/dP is −9.2 meV per GPa.", "The gap stays direct, so the least direct gap has nearly the same slope.", "The integral of the spin density's size, which is 0.14 μB per atom, changes by −2.08% when squeezed and by +2.28% when stretched, so d ln m/d ln V is 1.09.", "Its elastic constants didn't settle whether the structure is mechanically stable, and these results are for it with its symmetry kept."]}, "run_times": {"this_property": ["r²SCAN+U relaxation in a fixed cell, 5 runs (20 atoms, 196 k-points, spin-polarised): from 9 s (1 step) to 23 s (4 steps) on 16 vCPUs, summing to 87 s.", "r²SCAN+U single point with band energies, 3 runs (20 atoms, 196 k-points, spin-polarised): from 11 s to 22 s (both of those: bands at 35 k-points) on 16 vCPUs, summing to 45 s.", "Together these used 35 vCPU-minutes."]}}